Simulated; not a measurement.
{"formula": "CaZrRh", "space_group": "P4/nmm", "property": "plasma frequency and Fermi velocity", "method": {"name": "r²SCAN", "program": "The DFT code and BoltzTraP2 26.3.1", "known_error": "In our tests on 28 metals, its plasma frequencies missed the measured ones by 13% in the median and were mostly too high, most of all in the magnets Fe and FeSn, at 1.7 and 2.6 times the measured."}, "notes": ["BoltzTraP2 interpolated the bands from 2145 irreducible k-points. The sums over the Fermi surface are at 300 K, without spin–orbit coupling. The plasma frequency is Drude's, unscreened. All electrons are taken to have one mean free path λ, which isn't calculated. Correlations that make electrons heavier are left out."], "values": {"plasma_frequency_eV": 2.97, "rms_fermi_velocity_1e5_m_per_s": 2.69, "resistivity_times_mean_free_path_1e-16_ohm_m2": 16.7, "lowest_plasma_frequency_eV": 1.68, "highest_plasma_frequency_eV": 3.44, "resistivity_times_mean_free_path_along_best_axis_1e-16_ohm_m2": 12.8, "resistivity_times_mean_free_path_along_worst_axis_1e-16_ohm_m2": 41.3}, "structure": {"origin_choice": 2, "cell": {"a": 4.591, "c": 7.048}, "sites": [["Ca", "2c", 0.25, 0.25, 0.3705], ["Zr", "2a", 0.75, 0.25, 0], ["Rh", "2c", 0.25, 0.25, 0.8117]], "relaxed_in": "r²SCAN", "starting_structure": "a calculated one from the Alexandria database"}, "ground_state": {"method": "r²SCAN", "program": "dft", "energy_above_hull_meV_per_atom": 67, "magnetic_order": "none"}, "notes_on_the_results": {"notes": ["The plasma frequency is 3.44 eV in the ab plane and 1.68 along c, with a root mean square of 2.97. On their own k-mesh, these sums have 1.15 states per eV and atom at the Fermi level.", "The resistivity times λ is 12.8 × 10⁻¹⁶ Ω m² in the ab plane and 41.3 along c, with a harmonic mean of 16.7."]}, "run_times": {"this_property": ["r²SCAN single point with band energies, 2 runs (6 atoms, 294 k-points): 13 s (bands at 144 k-points) and 16 s (bands at 60 k-points) on 4 vCPUs (AMD EPYC).", "r²SCAN single point with band energies, 8 runs (6 atoms, 294 k-points): from 7 s (bands at 320 k-points) to 17 s (bands at 1,073 k-points) on 16 vCPUs (AMD EPYC), summing to 83 s.", "BoltzTraP2, band interpolation and Boltzmann transport, 5 runs (6 atoms, 5 bands): from 3 s (60 irreducible k-points) to 29 s (2,145 irreducible k-points) on 4 vCPUs (AMD EPYC), summing to 44 s.", "Together these used 27 vCPU-minutes."]}}